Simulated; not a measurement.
{"film": "amorphous InGaZnO₄ (cooled at 3 K/ps)", "defect": "none", "method": "Plane-wave PAW DFT in VASP 6.6.1, with the potentials In_d, Ga_d_GW, Zn, O and H, at 450 eV, in a periodic amorphous cell of about 72 metal atoms, made self-consistent at the one k-point (¼, ¼, ¼). Each run begins with a rough one in PBEsol, which in a charged cell gives a BRMIX warning, as it starts from neutral atoms. Every run is a single point at a structure that r²SCAN relaxed in our DFT code, in a cell that a learned potential had quenched. r²SCAN and LAK are meta-GGAs, and HSE06 is a screened hybrid. A shift is a core electron's binding energy, as XPS sees it, less its element's mean in the perfect cell. An initial-state shift has no hole, and is that of the depth of r²SCAN's 1s level, for the metals too. A shift with the hole comes from the cost in total energy of taking an electron from one atom's O 1s, In 3d, Ga 2p or Zn 2p shell and out of the cell, while the valence electrons relax, without spin, and the atoms and the other core electrons are held. That cost less the 1s level's depth is set against its mean over eight O, or two atoms of that metal, drawn at random from the perfect cell, and the difference is added to the initial-state shift. So a cell's drawn atoms of one element have the same mean shift in every method, and the methods' agreement on the metals is partly by construction. The crystals were relaxed in r²SCAN in VASP, and then run likewise. In, Ga and Zn count as bonded to O within 2.65, 2.35 and 2.5 Å, and to H within 2.45, 2.2 and 2.25, and H to O within 1.3.", "film's_making": "The film is modelled by 8 cubic, periodic and stoichiometric cells of 168 atoms, with no surface and no hydrogen of their own. A learned potential cooled each from a melt, at 3 K/ps from 1,900 to 700 K, at no pressure. r²SCAN relaxed the cells to zero pressure, though a cube keeps a shear stress of about 1 GPa, and aged them: it put a vacancy (neutral, and +2) or a proton at each O, or a hydride beside each metal atom, relaxed, undid that and relaxed again, and kept any form that was over 0.04 eV lower with no O–O or metal–metal bond. A wider search can still find lower ones. A sputtered or ALD film isn't made so, and its structure may differ.", "known_errors": "An initial-state shift can have the wrong sign beside a defect: in our first 450 or so defects, r²SCAN's hole added 0.4 to 1.0 eV at a hydroxyl, and took 0.3 to 1.0 eV from a metal with trapped electrons, 0.2 ± 0.1 from a hydride's metal and 0.1 ± 0.2 from an O beside a vacancy. Beside a charged defect that was alone, with no free carriers, the shifts would be roughly 0.2 eV higher for each positive charge and lower for each negative one, which can be 100% of them, and that isn't added. The few drawn atoms leave the zero of the shifts with a hole unsure by about 0.04 eV, or 8% of a shift of 0.5 eV. In five defects' cells, a cutoff of 600 eV or four k-points moved r²SCAN's shifts by at most 0.01 eV, or 2% of their mean size. Between gases, such shifts were within about 5% of those of PySCF with all electrons, though each metal had only two or three gases. No larger cell was tried, and no second code has repeated a film.", "lab_check": "Against hydroxyls' measured O 1s shifts in eight crystalline hydroxides and oxyhydroxides, r²SCAN's were 14% (0.16 eV) off on average, mostly too small, which passes our bar of 25%. LAK's and HSE06's were 12% off. In amorphous InGaZnO₄, ZnGa₂O₄ and ZnAl₂O₄, seven separations of O 1s from a metal's line, less the same in that metal's own oxide, were 92% (0.23 eV) off in r²SCAN, which misses that bar, though the sources themselves scatter by 0.1 to 0.3 eV. The shifts of metal–metal bonds in GaSe and InSe had the right sign and were 33% too small, but are too few for a test. No shift at a vacancy or a hydride was checked.", "series": "XPS shifts: perfect cells of amorphous InGaZnO₄ (cooled at 3 K/ps)", "cell": {"name": "cell 6", "atoms": "In24 Ga24 Zn24 O96", "side_Å": 12.9, "film's_density_g/cm³": 5.88}, "atoms": [{"line": "In 3d of atom 8", "neighbours": "O at 2.09, 2.12, 2.14, 2.19, 2.21 and 2.47 Å; nearest metal Zn at 2.80 Å", "initial-state_shift_in_r²SCAN_eV": -0.28, "shift_with_the_hole_eV": {"r²SCAN": -0.27, "LAK": -0.27, "HSE06": -0.29}}, {"line": "In 3d of atom 19", "neighbours": "O at 2.05, 2.11, 2.16, 2.16 and 2.36 Å; nearest metal Ga at 3.03 Å", "initial-state_shift_in_r²SCAN_eV": 0.34, "shift_with_the_hole_eV": {"r²SCAN": 0.33, "LAK": 0.33, "HSE06": 0.35}}, {"line": "Ga 2p of atom 33", "neighbours": "O at 1.81, 1.84, 1.86 and 1.88 Å; nearest metal Zn at 2.95 Å", "initial-state_shift_in_r²SCAN_eV": 0.06, "shift_with_the_hole_eV": {"r²SCAN": 0.07, "LAK": 0.07, "HSE06": 0.07}}, {"line": "Ga 2p of atom 45", "neighbours": "O at 1.82, 1.84, 1.88 and 1.88 Å; nearest metal Ga at 3.08 Å", "initial-state_shift_in_r²SCAN_eV": 0.15, "shift_with_the_hole_eV": {"r²SCAN": 0.14, "LAK": 0.14, "HSE06": 0.14}}, {"line": "Zn 2p of atom 53", "neighbours": "O at 1.92, 1.99, 2.04 and 2.16 Å; nearest metal In at 2.80 Å", "initial-state_shift_in_r²SCAN_eV": 0.26, "shift_with_the_hole_eV": {"r²SCAN": 0.22, "LAK": 0.24, "HSE06": 0.21}}, {"line": "Zn 2p of atom 68", "neighbours": "O at 1.92, 1.93, 2.01 and 2.04 Å; nearest metal Ga at 2.83 Å", "initial-state_shift_in_r²SCAN_eV": -0.22, "shift_with_the_hole_eV": {"r²SCAN": -0.19, "LAK": -0.21, "HSE06": -0.18}}, {"line": "O 1s of atom 75", "neighbours_(and_how_many_O_each_metal_has)": "Ga at 1.87 Å (4 O), Ga at 1.88 Å (4 O), In at 2.21 Å (5 O)", "initial-state_shift_in_r²SCAN_eV": 0.06, "shift_with_the_hole_eV": {"r²SCAN": 0.1, "LAK": 0.11, "HSE06": 0.13}}, {"line": "O 1s of atom 80", "neighbours_(and_how_many_O_each_metal_has)": "Ga at 1.83 Å (4 O), Zn at 2.11 Å (5 O), In at 2.24 Å (6 O), In at 2.33 Å (6 O)", "initial-state_shift_in_r²SCAN_eV": -0.06, "shift_with_the_hole_eV": {"r²SCAN": -0.06, "LAK": -0.04, "HSE06": -0.05}}, {"line": "O 1s of atom 93", "neighbours_(and_how_many_O_each_metal_has)": "Ga at 1.82 Å (4 O), Zn at 1.94 Å (4 O), In at 2.07 Å (5 O)", "initial-state_shift_in_r²SCAN_eV": -0.26, "shift_with_the_hole_eV": {"r²SCAN": -0.09, "LAK": -0.09, "HSE06": -0.08}}, {"line": "O 1s of atom 94", "neighbours_(and_how_many_O_each_metal_has)": "Zn at 1.96 Å (4 O), In at 2.10 Å (6 O), Zn at 2.14 Å (4 O), In at 2.20 Å (5 O)", "initial-state_shift_in_r²SCAN_eV": -0.46, "shift_with_the_hole_eV": {"r²SCAN": -0.57, "LAK": -0.6, "HSE06": -0.59}}, {"line": "O 1s of atom 97", "neighbours_(and_how_many_O_each_metal_has)": "Ga at 1.83 Å (4 O), Zn at 1.97 Å (5 O), In at 2.15 Å (5 O)", "initial-state_shift_in_r²SCAN_eV": -0.29, "shift_with_the_hole_eV": {"r²SCAN": -0.23, "LAK": -0.21, "HSE06": -0.25}}, {"line": "O 1s of atom 131", "neighbours_(and_how_many_O_each_metal_has)": "Zn at 1.96 Å (5 O), Zn at 1.99 Å (4 O), Zn at 2.00 Å (4 O), In at 2.21 Å (6 O)", "initial-state_shift_in_r²SCAN_eV": -0.25, "shift_with_the_hole_eV": {"r²SCAN": -0.37, "LAK": -0.41, "HSE06": -0.38}}, {"line": "O 1s of atom 139", "neighbours_(and_how_many_O_each_metal_has)": "Ga at 1.86 Å (4 O), Ga at 1.86 Å (5 O), Zn at 1.93 Å (4 O)", "initial-state_shift_in_r²SCAN_eV": -0.11, "shift_with_the_hole_eV": {"r²SCAN": 0.13, "LAK": 0.14, "HSE06": 0.13}}, {"line": "O 1s of atom 143", "neighbours_(and_how_many_O_each_metal_has)": "In at 2.06 Å (5 O), Zn at 2.07 Å (5 O), In at 2.19 Å (6 O), In at 2.55 Å (6 O)", "initial-state_shift_in_r²SCAN_eV": -0.42, "shift_with_the_hole_eV": {"r²SCAN": -0.68, "LAK": -0.68, "HSE06": -0.69}}], "initial-state_shifts_of_all_its_atoms_in_r²SCAN_eV": {"In": {"atoms": 24, "standard_deviation": 0.35, "least": -0.52, "most": 0.7, "mean_by_neighbours,_where_three_or_more_have_them": {"the 13 with 5 O": 0.09, "the 10 with 6 O": -0.16}}, "Ga": {"atoms": 24, "standard_deviation": 0.2, "least": -0.26, "most": 0.44, "mean_by_neighbours,_where_three_or_more_have_them": {"the 18 with 4 O": 0.04, "the 5 with 5 O": -0.16}}, "Zn": {"atoms": 24, "standard_deviation": 0.34, "least": -0.54, "most": 0.79, "mean_by_neighbours,_where_three_or_more_have_them": {"the 16 with 4 O": 0.0, "the 7 with 5 O": -0.12}}, "O": {"atoms": 96, "standard_deviation": 0.35, "least": -0.63, "most": 0.91, "mean_by_neighbours,_where_three_or_more_have_them": {"the 8 with Ga2Zn": 0.17, "the 3 with Ga2Zn2": 0.28, "the 8 with In2Ga": -0.18, "the 4 with In2Ga2": 0.44, "the 9 with In2GaZn": -0.04, "the 4 with In2Zn": -0.35, "the 4 with In2Zn2": -0.09, "the 5 with In3Ga": 0.12, "the 3 with In3Zn": -0.34, "the 8 with InGa2": 0.22, "the 14 with InGaZn": -0.1, "the 10 with InGaZn2": 0.04, "the 6 with InZn3": 0.03}}}, "mean_binding_energy_of_O_1s_less_a_metal_line's,_less_the_same_in_its_crystalline_oxide_eV": {"In 3d, against In₂O₃": {"r²SCAN": 0.14, "LAK": 0.14, "HSE06": 0.09}, "Ga 2p, against β-Ga₂O₃": {"r²SCAN": -0.27, "LAK": -0.27, "HSE06": -0.29}, "Zn 2p, against ZnO": {"r²SCAN": -0.35, "LAK": -0.33, "HSE06": -0.34}}, "mean_seconds_for_one_hole_on_16_vCPUs,_with_the_last_two_starting_from_r²SCAN's_orbitals": {"the start in PBEsol": 300, "r²SCAN": 565, "LAK": 613, "HSE06": 3030}, "run_times": ["r²SCAN ground state, with core levels and field gradients, in VASP (168 atoms): 799 s on 16 vCPUs (AMD EPYC).", "single points with a core hole in r²SCAN, then LAK, then HSE06, in VASP, 14 runs (168 atoms): 2,735 to 11,428 s each on 16 vCPUs (AMD EPYC, Intel Xeon).", "LAK ground state, with core levels and field gradients, in VASP (168 atoms): 1,612 s on 16 vCPUs (AMD EPYC).", "HSE06 ground state, with core levels and field gradients, in VASP (168 atoms): 3,144 s on 16 vCPUs (Intel Xeon)."]}